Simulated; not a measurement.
{"formula": "FeRuRh6", "space_group": "P4/mmm", "property": "altermagnetism and spin splitting", "method": {"name": "r²SCAN", "program": "dft", "known_error": "Its classing of a given order agreed with a second analysis for all 137 antiferromagnets in our tests, so it is as sure as the calculated order and structure."}, "notes": ["The remaining notes are on the crystal's structure and ground state.", "r²SCAN puts the magnetic metals Cr, Fe and Co too low in energy beside many of their compounds, so one that has been made can seem unstable, most of all where that element is among its competing phases.", "A non-collinear magnetic order, of which none was calculated, may be lower.", "r²SCAN can give a metal moments that are too large, or that the real one lacks, and can choose the wrong order."], "values": {"is_altermagnet": false, "largest_spin_moment_within_a_sphere_μB": 3.38}, "structure": {"cell": {"a": 5.353, "c": 3.786}, "sites": [["Fe", "1a", 0, 0, 0], ["Ru", "1c", 0.5, 0.5, 0], ["Rh", "2f", 0, 0.5, 0], ["Rh", "4k", 0.251, 0.251, 0.5]], "relaxed_in": "r²SCAN", "starting_structure": "a calculated one from the Alexandria database"}, "ground_state": {"method": "r²SCAN", "program": "dft", "energy_above_hull_meV_per_atom": 20, "magnetic_order": "antiferromagnetic"}, "notes_on_the_results": {"notes": ["In the calculated order, spins are opposed in all of the Fe–Fe pairs at 3.79 Å and in all at 5.35 Å. The real crystal's pattern can be another.", "It isn't an altermagnet, since a translation takes one spin's atoms to the other's, which makes the two spins' bands the same at every k-point. None of the orders that were searched is one."]}}